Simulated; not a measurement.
{"formula": "YHfFe4", "space_group": "F-43m", "property": "magnetic ground state among collinear orders", "method": {"name": "r²SCAN", "program": "dft", "known_error": "On metals of V to Ni other than oxides and halides in our tests, it told rightly whether a magnet has a net moment or is an antiferromagnet in 82 of 96, made strong magnets' net moments 14% too large on average, and gave moments to 13 of 22 that have no magnetic order. Its competing phases and elements may have used any of our builds. Put on one zero, their energies agreed within 0.13 meV per atom in nine of ten, but about one magnetic run in fifty ended in another state."}, "notes": ["The moments are spins alone, and a site's is that within a sphere whose radius is about 0.4 of its atom's shortest bond.", "The values with spin–orbit coupling rest on a further run, with no atom moved and the spins started along c. All the others leave it out.", "The polarisation is averaged over about 0.1 eV.", "Moments that are too large can reverse the polarisation's sign, as they do in iron.", "r²SCAN puts the magnetic metals Cr, Fe and Co too low in energy beside many of their compounds, so one that has been made can seem unstable, most of all where that element is among its competing phases.", "In our tests r²SCAN made most magnetic metals' net moments too large, a few by over half. A weak moment can be several times too large, and even a large one may not be real."], "caution": "Some of these results are doubtful; see the notes after them.", "structure": {"cell": {"a": 7.191}, "sites": [["Y", "4a", 0, 0, 0], ["Hf", "4c", 0.25, 0.25, 0.25], ["Fe", "16e", 0.6247, 0.6247, 0.6247]], "relaxed_in": "r²SCAN", "starting_structure": "a calculated one from the Alexandria database"}, "values": {"magnetic_order": "ferrimagnetic", "kind_of_order_is_decided_in_this_method": true, "net_moment_μB_per_formula_unit": 7.04, "magnetisation_T": 0.88, "site_moments_μB": {"Y": -0.48, "Hf": -0.84, "Fe": 2.53}, "spin_polarisation_at_fermi_level_percent": 0, "with_spin_orbit": {"sizes_of_spin_moments_μB": {"Y": 0.48, "Hf": 0.83, "Fe": 2.52}, "net_spin_moment_μB_per_formula_unit": 7.05}, "without_it_on_the_same_k_points": {"sizes_of_spin_moments_μB": {"Y": 0.48, "Hf": 0.84, "Fe": 2.53}, "net_spin_moment_μB_per_formula_unit": 7.03}, "list_of_orders": [{"order": "parallel spins on Fe with Hf opposed", "energy_meV_per_magnetic_atom": 0}, {"order": "spins opposed in 1/4 of the Fe–Fe pairs at 2.54 Å and half at 4.40 Å", "energy_meV_per_magnetic_atom": 172}, {"order": "spins opposed in 1/3 of the Fe–Fe pairs at 2.54 Å and 2/3 at 4.40 Å", "energy_meV_per_magnetic_atom": 231}, {"order": "spins opposed in 2/3 of the Fe–Fe pairs at 2.54 Å and 1/3 at 4.40 Å", "energy_meV_per_magnetic_atom": 396}]}, "ground_state": {"method": "r²SCAN", "program": "dft", "energy_above_hull_meV_per_atom": 55}, "notes_on_the_results": {"notes": ["By their coarse meshes of k-points, the list's energies can be several meV off.", "This is the lowest state found from nine collinear starts. The list's distances and energies, per Fe, are from rougher runs with fewer k-points, on the structure relaxed from parallel spins. With the two compared states relaxed and with the full k-points, the best other state whose large spins aren't parallel lies 157 meV per Fe higher. The list leaves out further states, from +253 up."]}}